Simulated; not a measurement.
{"formula": "Li2ZnMn3O8", "space_group": "P2_13", "property": "effective masses", "method": {"name": "r²SCAN+U without spin–orbit coupling or phonons, as the bare bands' conductivity masses, averaged over each edge's carriers at 300 K", "program": "The DFT code and BoltzTraP2 26.3.1"}, "notes": ["The distance to the next band is the least at one k-point, among the states within 0.1 eV of the edge.", "A density-of-states mass is that of one band with both spins which would hold as many carriers.", "The moments are held in their order, which a real crystal may have lost at 300 K. Another order, even of nearly the same energy, can halve or double a heavy mass.", "These masses can depend strongly on the U, and with the same U two codes differed by a quarter in one of our tests. Real carriers in such a crystal may hop as small polarons, which are left out.", "Coordinates of k are in the reciprocal axes of the conventional cell.", "The remaining notes are on the crystal's structure and ground state.", "In our tests on oxides, the gap in r²SCAN with a U missed measured ones by 0.5 eV on average, and was about as often too wide as too narrow.", "r²SCAN+U can choose the wrong magnetic order, or give one to a crystal that really has none."], "caution": "Some of these results are doubtful; see the notes after them.", "structure": {"cell": {"a": 8.162}, "sites": [["Li", "4a", 0.0037, 0.0037, 0.0037], ["Li", "4a", 0.6253, 0.6253, 0.6253], ["Zn", "4a", 0.2456, 0.2456, 0.2456], ["Mn", "12b", 0.125, 0.1287, 0.6267], ["O", "4a", 0.3853, 0.3853, 0.3853], ["O", "4a", 0.8647, 0.8647, 0.8647], ["O", "12b", 0.1006, 0.1274, 0.3914], ["O", "12b", 0.1215, 0.1499, 0.8559]], "relaxed_in": "r²SCAN+U (U = 1.7 eV on Mn)", "starting_structure": "a calculated one from the Materials Project"}, "values": {"electron_mass_mₑ": 1.4, "electron_density_of_states_mass_mₑ": 1.7, "effective_density_of_conduction_states_at_300_K_per_cm3": 5.4e+19, "conduction_bottom_at": "near k = (0.07, 0, 0)", "distance_to_the_next_conduction_band_of_its_spin_eV": 0.0, "distance_to_the_conduction_bottom_of_the_other_spin_eV": 0.82, "hole_mass_mₑ": 14, "hole_density_of_states_mass_mₑ": 12, "effective_density_of_valence_states_at_300_K_per_cm3": 1e+21, "valence_top_at": "M", "distance_to_the_next_valence_band_of_its_spin_eV": 0.0, "distance_to_the_valence_top_of_the_other_spin_eV": 0.46}, "ground_state": {"method": "r²SCAN+U", "program": "dft", "energy_above_hull_meV_per_atom": 0, "magnetic_order": "ferromagnetic"}, "notes_on_the_results": {"notes": ["Two bands of one spin meet at the valence top, to within 5 meV.", "The remaining notes are on the crystal's structure and ground state.", "The gap depends on the magnetic order: on the k-points of the final runs in r²SCAN+U, an order with opposed spins at +5.4 meV per Mn has a gap about 0.4 eV wider than the given order's."], "on_the_method": {"known_error": "We have no test on magnets or on bands as narrow as its holes', whose masses depend strongly on the functional and the U, and whose real carriers often hop as small polarons."}}, "run_times": {"this_property": ["r²SCAN+U single point with band energies, 11 runs (56 atoms, 128 k-points, spin-polarised): from 39 s (bands at 2 k-points) to 3.9 min (bands at 108 k-points) on 16 vCPUs (AMD EPYC), summing to 27 min.", "BoltzTraP2, band interpolation and Boltzmann transport (56 atoms, 25 bands, 124 irreducible k-points): 16 s on 4 vCPUs (AMD EPYC).", "Together these used 7.2 vCPU-hours."]}}